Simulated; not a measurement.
{"formula": "Mg7Al22O40", "space_group": "Cm", "property": "electronic permittivity and Born charges", "method": {"name": "HSE06 perturbation theory, with the ions held, on the structure from r²SCAN", "program": "dft", "known_error": "In our tests of HSE06 on 19 crystals without moments, the electronic permittivity was typically 2% from the measured one, and at worst 35% too low."}, "notes": ["The indices and the reflectance, at normal incidence, hold well below the gap and above the vibrations, and the polarisability is by Clausius and Mossotti's relation. A single permittivity is a mean over directions, and the single index and the reflectance follow from the mean electronic permittivity. The principal indices are listed lowest first, and the birefringence is their spread.", "Tensors have x along a and y in the plane of a and b, and a Born tensor is that of the atom at its site's listed position, with a row for each direction of the field. An element's sites are numbered in the structure's order.", "The structure's stability wasn't tested in HSE06.", "The remaining notes are on the crystal's structure and ground state.", "The gap in r²SCAN is typically 20 to 30% too narrow, by our tests."], "values": {"electronic_permittivity": 2.91, "refractive_index": 1.71, "principal_refractive_indices": [1.703, 1.709, 1.71], "birefringence": 0.007, "reflectance_below_the_gap": 0.068, "electronic_polarisability_Å3_per_formula_unit": 60.0, "electronic_permittivity_tensor": [[2.9, 0, -0.01], [0, 2.92, 0], [-0.01, 0, 2.92]], "born_charges_e": [{"site": "Mg1", "mean": 2.09, "tensor": [[2.09, 0, 0.05], [0, 2.07, 0], [0.04, 0, 2.1]]}, {"site": "Mg2", "mean": 2.05, "tensor": [[2.03, 0, 0], [0, 2.02, 0], [0, 0, 2.09]]}, {"site": "Mg3", "mean": 1.92, "tensor": [[2.12, 0, 0.16], [0, 1.8, 0], [0.2, 0, 1.84]]}, {"site": "Mg4", "mean": 2.03, "tensor": [[2.09, 0, 0.04], [0, 1.99, 0], [0.04, 0, 2.0]]}, {"site": "Mg5", "mean": 2.07, "tensor": [[2.05, 0, 0], [0, 2.05, 0], [0.01, 0, 2.1]]}, {"site": "Mg6", "mean": 2.01, "tensor": [[2.04, 0, -0.01], [0, 1.94, 0], [0.01, 0, 2.05]]}, {"site": "Mg7", "mean": 1.93, "tensor": [[2.13, 0, 0.09], [0, 1.8, 0], [0.07, 0, 1.85]]}, {"site": "Al1", "mean": 2.93, "tensor": [[2.78, 0, -0.1], [0, 3.07, 0], [-0.11, 0, 2.94]]}, {"site": "Al2", "mean": 2.85, "tensor": [[3.03, 0, 0.13], [0, 2.79, 0], [0.1, 0, 2.71]]}, {"site": "Al3", "mean": 2.82, "tensor": [[2.47, 0, -0.05], [0, 2.61, 0], [-0.05, 0, 3.39]]}, {"site": "Al4", "mean": 2.85, "tensor": [[2.98, 0, 0.15], [0, 2.9, 0], [0.09, 0, 2.68]]}, {"site": "Al5", "mean": 2.96, "tensor": [[2.73, 0, -0.13], [0, 3.18, 0], [-0.14, 0, 2.97]]}, {"site": "Al6", "mean": 2.82, "tensor": [[3.26, 0, 0.26], [0, 2.53, 0], [0.28, 0, 2.66]]}, {"site": "Al7", "mean": 2.84, "tensor": [[2.96, 0, 0.06], [0, 2.77, 0], [0.07, 0, 2.79]]}, {"site": "Al8", "mean": 2.81, "tensor": [[2.5, 0, -0.01], [0, 2.51, 0], [-0.01, 0, 3.42]]}, {"site": "Al9", "mean": 2.83, "tensor": [[3.05, 0, 0.02], [0, 2.68, 0], [0.07, 0, 2.76]]}, {"site": "Al10", "mean": 2.79, "tensor": [[3.03, 0, 0.07], [0, 2.66, 0], [0.09, 0, 2.69]]}, {"site": "Al11", "mean": 2.88, "tensor": [[2.6, 0, -0.09], [0, 2.87, 0], [-0.09, 0, 3.16]]}, {"site": "Al12", "mean": 2.86, "tensor": [[3.21, 0, 0.17], [0, 2.69, 0], [0.18, 0, 2.66]]}, {"site": "Al13", "mean": 2.95, "tensor": [[2.66, 0.07, -0.17], [0.07, 3.09, -0.09], [-0.19, -0.11, 3.11]]}, {"site": "Al14", "mean": 2.84, "tensor": [[2.79, 0.22, -0.11], [0.21, 3.06, -0.15], [-0.1, -0.15, 2.68]]}, {"site": "Al15", "mean": 2.82, "tensor": [[2.71, -0.32, -0.14], [-0.32, 3.08, 0.23], [-0.15, 0.25, 2.68]]}, {"site": "Al16", "mean": 2.86, "tensor": [[2.65, 0.11, -0.17], [0.12, 3.07, -0.13], [-0.21, -0.2, 2.86]]}, {"site": "Al17", "mean": 2.87, "tensor": [[2.65, -0.12, -0.13], [-0.11, 3.07, 0.04], [-0.11, 0, 2.89]]}, {"site": "O1", "mean": -1.92, "tensor": [[-1.91, 0, 0.02], [0, -1.92, 0], [-0.01, 0, -1.92]]}, {"site": "O2", "mean": -1.92, "tensor": [[-1.92, 0, 0], [0, -1.93, 0], [0.01, 0, -1.9]]}, {"site": "O3", "mean": -1.87, "tensor": [[-1.49, 0, -0.2], [0, -1.95, 0], [-0.2, 0, -2.15]]}, {"site": "O4", "mean": -1.92, "tensor": [[-1.92, 0, 0.01], [0, -1.92, 0], [-0.01, 0, -1.94]]}, {"site": "O5", "mean": -1.99, "tensor": [[-2.25, 0, -0.14], [0, -1.91, 0], [-0.13, 0, -1.82]]}, {"site": "O6", "mean": -1.88, "tensor": [[-1.73, 0, -0.08], [0, -1.98, 0], [-0.06, 0, -1.93]]}, {"site": "O7", "mean": -1.93, "tensor": [[-1.92, 0, 0], [0, -1.92, 0], [0, 0, -1.94]]}, {"site": "O8", "mean": -2.01, "tensor": [[-2.26, 0, -0.13], [0, -1.91, 0], [-0.15, 0, -1.86]]}, {"site": "O9", "mean": -1.93, "tensor": [[-1.92, 0, 0], [0, -1.89, 0], [0, 0, -2.0]]}, {"site": "O10", "mean": -1.86, "tensor": [[-1.51, 0, -0.25], [0, -1.97, 0], [-0.23, 0, -2.11]]}, {"site": "O11", "mean": -1.95, "tensor": [[-1.68, 0, -0.12], [0, -1.93, 0], [-0.1, 0, -2.24]]}, {"site": "O12", "mean": -1.91, "tensor": [[-1.9, 0, 0.04], [0, -1.88, 0], [0, 0, -1.96]]}, {"site": "O13", "mean": -2.0, "tensor": [[-2.27, 0, -0.12], [0, -1.86, 0], [-0.1, 0, -1.88]]}, {"site": "O14", "mean": -1.91, "tensor": [[-1.9, 0, 0.01], [0, -1.9, 0], [0, 0, -1.92]]}, {"site": "O15", "mean": -2.02, "tensor": [[-2.28, 0, -0.16], [0, -1.86, 0], [-0.13, 0, -1.93]]}, {"site": "O16", "mean": -1.97, "tensor": [[-1.85, 0, 0.05], [0, -1.83, 0], [0.02, 0, -2.24]]}, {"site": "O17", "mean": -1.92, "tensor": [[-1.89, 0, -0.01], [0, -1.92, 0], [0, 0, -1.95]]}, {"site": "O18", "mean": -1.93, "tensor": [[-1.68, 0, -0.07], [0, -1.88, 0], [-0.07, 0, -2.23]]}, {"site": "O19", "mean": -1.9, "tensor": [[-1.75, 0, -0.09], [0, -2.04, 0], [-0.07, 0, -1.9]]}, {"site": "O20", "mean": -2.0, "tensor": [[-2.22, 0, -0.12], [0, -1.86, 0], [-0.07, 0, -1.91]]}, {"site": "O21", "mean": -1.95, "tensor": [[-1.91, -0.24, 0.16], [-0.23, -2.07, 0.02], [0.14, -0.01, -1.88]]}, {"site": "O22", "mean": -1.98, "tensor": [[-1.97, 0.12, 0.06], [0.13, -2.13, -0.17], [0.04, -0.12, -1.85]]}, {"site": "O23", "mean": -1.94, "tensor": [[-1.92, 0.21, 0.14], [0.22, -2.06, -0.04], [0.12, -0.02, -1.85]]}, {"site": "O24", "mean": -1.92, "tensor": [[-1.91, 0.01, 0.02], [0.01, -1.9, 0.01], [0, 0, -1.95]]}, {"site": "O25", "mean": -1.88, "tensor": [[-1.89, -0.34, 0.24], [-0.3, -2.0, -0.12], [0.24, -0.13, -1.74]]}, {"site": "O26", "mean": -1.89, "tensor": [[-1.83, 0.1, 0.1], [0.09, -1.87, 0.1], [0.1, 0.09, -1.96]]}, {"site": "O27", "mean": -1.92, "tensor": [[-1.89, 0.01, -0.01], [0.01, -1.9, 0.03], [0, -0.01, -1.96]]}, {"site": "O28", "mean": -1.87, "tensor": [[-1.84, -0.08, 0.08], [-0.07, -1.88, -0.09], [0.09, -0.07, -1.89]]}, {"site": "O29", "mean": -1.92, "tensor": [[-1.91, 0, -0.01], [0, -1.91, 0], [0, 0.01, -1.95]]}, {"site": "O30", "mean": -1.88, "tensor": [[-1.86, 0.34, 0.22], [0.3, -2.0, 0.12], [0.24, 0.12, -1.77]]}]}, "structure": {"cell": {"a": 9.82, "b": 5.678, "c": 23.395, "beta": 98.23}, "sites": [["Mg", "2a", 0, 0, 0], ["Mg", "2a", 0.0557, 0, 0.1555], ["Mg", "2a", 0.1253, 0, 0.8774], ["Mg", "2a", 0.2491, 0, 0.7523], ["Mg", "2a", 0.4055, 0, 0.2057], ["Mg", "2a", 0.6557, 0, 0.9549], ["Mg", "2a", 0.7177, 0, 0.6749], ["Al", "2a", 0.1438, 0, 0.3868], ["Al", "2a", 0.1829, 0, 0.5999], ["Al", "2a", 0.3281, 0, 0.9783], ["Al", "2a", 0.4617, 0, 0.3589], ["Al", "2a", 0.5039, 0, 0.5732], ["Al", "2a", 0.5293, 0, 0.08], ["Al", "2a", 0.5886, 0, 0.7994], ["Al", "2a", 0.7308, 0, 0.1802], ["Al", "2a", 0.8008, 0, 0.4087], ["Al", "2a", 0.853, 0, 0.5509], ["Al", "2a", 0.918, 0, 0.774], ["Al", "2a", 0.9313, 0, 0.2822], ["Al", "4b", 0.0751, 0.2511, 0.4801], ["Al", "4b", 0.1819, 0.2521, 0.2818], ["Al", "4b", 0.2797, 0.249, 0.0797], ["Al", "4b", 0.3724, 0.2452, 0.8781], ["Al", "4b", 0.4668, 0.2542, 0.6763], ["O", "2a", 0.0531, 0, 0.7219], ["O", "2a", 0.0862, 0, 0.242], ["O", "2a", 0.1587, 0, 0.5241], ["O", "2a", 0.196, 0, 0.0334], ["O", "2a", 0.2739, 0, 0.3307], ["O", "2a", 0.2851, 0, 0.835], ["O", "2a", 0.3772, 0, 0.1233], ["O", "2a", 0.3719, 0, 0.6268], ["O", "2a", 0.4621, 0, 0.9262], ["O", "2a", 0.4906, 0, 0.4329], ["O", "2a", 0.5584, 0, 0.7213], ["O", "2a", 0.6011, 0, 0.2359], ["O", "2a", 0.6645, 0, 0.5272], ["O", "2a", 0.6827, 0, 0.0396], ["O", "2a", 0.7746, 0, 0.8254], ["O", "2a", 0.7809, 0, 0.3285], ["O", "2a", 0.862, 0, 0.1298], ["O", "2a", 0.8755, 0, 0.6279], ["O", "2a", 0.9608, 0, 0.9163], ["O", "2a", 0.9872, 0, 0.4287], ["O", "4b", 0.0106, 0.2405, 0.8244], ["O", "4b", 0.0349, 0.2359, 0.3286], ["O", "4b", 0.1037, 0.2604, 0.626], ["O", "4b", 0.1392, 0.2774, 0.1298], ["O", "4b", 0.2119, 0.2508, 0.4273], ["O", "4b", 0.2424, 0.2292, 0.9293], ["O", "4b", 0.3236, 0.2777, 0.2362], ["O", "4b", 0.3335, 0.2712, 0.7236], ["O", "4b", 0.4231, 0.2243, 0.034], ["O", "4b", 0.4352, 0.248, 0.5275]], "relaxed_in": "r²SCAN", "starting_structure": "a calculated one from the Materials Project"}, "ground_state": {"method": "r²SCAN", "program": "dft", "energy_above_hull_meV_per_atom": 41, "magnetic_order": "none"}, "run_times": {"this_property": ["HSE06 single point (69 atoms, 9 k-points): 1.9 min on 16 vCPUs (Intel Xeon).", "HSE06 DFPT permittivity and Born charges with their ground state (69 atoms, 9 k-points, further k-points of its own for the field's response): 8.5 min on 32 vCPUs (Intel Xeon).", "Together these used 5.0 vCPU-hours."]}}